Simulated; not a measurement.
{"formula": "BaBiO3", "space_group": "P2_1/c", "property": "point defect", "of": {"defect": "Cl on O's site", "site": ["O", "4e", 0.3103, 0.0071, 0.2395]}, "method": {"name": "DD-RSH-CAM supercell at one k-point, with the atoms held where r²SCAN left them after a search in PBEsol, and corrected for its size", "program": "VASP 6.6.1, with our DFT code for the band gap and the permittivities, and pydefect 0.10.1 for the correction", "known_error": "Seventeen donors' levels were 0.19 eV from measured ones on average, but the six deeper than 0.1 eV were 0.4 off and the worst 1.7."}, "notes": ["Only the nearest neighbours are listed, so longer bonds may be left out.", "In our tests on nine oxides of Zn, Cd or main-group metals, DD-RSH-CAM's gap was always wider than the measured one, by 0.7 eV on average. So this gap may be too wide, and levels may lie nearer one edge or both than is given."], "caution": "Some of these results are doubtful; see the notes after them.", "values": {"host_band_gap_eV": 0.89, "stable_charges": null, "transition_levels": [{"charges": "+1/-1", "above_valence_band_eV": null, "below_conduction_band_eV": null}]}, "structure": {"cell": {"a": 6.2, "b": 6.154, "c": 10.645, "beta": 125.31}, "sites": [["Ba", "4e", 0.243, 0.0103, 0.7491], ["Bi", "2a", 0, 0, 0], ["Bi", "2d", 0.5, 0, 0.5], ["O", "4e", 0.1871, 0.2455, 0.461], ["O", "4e", 0.2127, 0.7295, 0.4616], ["O", "4e", 0.3103, 0.0071, 0.2395]], "relaxed_in": "r²SCAN", "starting_structure": "a measured one from the Crystallography Open Database"}, "ground_state": {"method": "r²SCAN", "program": "our DFT code", "energy_above_hull_meV_per_atom": 0, "magnetic_order": "none"}, "notes_on_the_results": {"notes": ["Charges from +1 to −1 were calculated, in a supercell of 80 atoms whose images lie 12.3 Å apart. There, at one mean-value k-point, away from Γ, VASP relaxed eleven defect structures with PBEsol, and then, with r²SCAN, the best at each charge that the defect held. A relaxation stops, often at its first step in the second functional, once it is predicted to gain under 4 meV more in the first or 8 meV in the second, and that gain is counted. One that runs out of steps may have up to 50 meV left. The size correction (after Kumagai and Oba) uses a static permittivity of 31 to 39 by axis. Of three sites it is on the one that is lowest at a charge of +1, by 0.07 and 0.10 eV in PBEsol. Its other charges were started only there, and on another site its levels may differ.", "VASP then ran DD-RSH-CAM on three of the defect's structures and on the perfect cell, with the atoms held. Those are the states that were stable in r²SCAN or might become so, and the hybrid hasn't tested any other charge. The valence-band top is the perfect cell's highest level, moved by r²SCAN's step from its k-point to the true top, and the gap of 0.9 eV is DD-RSH-CAM's by our DFT code. These values leave out spin–orbit coupling, which narrows the ground state's gap by 0.08 eV. DD-RSH-CAM's share of exact exchange falls from 100% at short range to 12% at long range, which is the inverse of the crystal's electronic permittivity, and is half way between at 0.4 Å.", "As the Fermi level rises through the gap, the defect's charge seems to go from +1 to −1. (+1/−1) isn't settled: at a charge of 0, not every starting structure settled in the search for a distortion that traps its electron. Whatever that state's energy, the charges +1 and −1 cross 0.79 eV above the valence-band top and 0.10 eV below the conduction-band bottom, so the donor level is at least that deep. The charge of −1 may not be stable at all, since the state at a charge of 0 may lie lower.", "Counting from the valence-band top, the study from r²SCAN's energies, in HSE06's gap of 0.7 eV, has (+1/0) not settled.", "At a charge of +1, it has 2 Bi at 2.55 to 2.64 Å and 1 Ba at 2.91 Å, where O had 2 Bi at 2.13 to 2.30 Å and 1 Ba at 2.70 Å. At a charge of −1, it has 2 Bi at 2.62 Å and 1 Ba at 2.89 Å, where O had 2 Bi at 2.13 to 2.30 Å and 1 Ba at 2.70 Å, and lies 0.3 Å off the site.", "Not every starting structure settled in the search for a distortion that traps an electron at a charge of +1, so a lower state at a charge of 0 may have been missed.", "These further numbers aren't settled. By DD-RSH-CAM's own states, at +1, 0 and −1, (+1/0) lies 0.01 eV inside the conduction band.", "The remaining notes are on the crystal's structure and ground state.", "In r²SCAN, a gap as narrow as this crystal's is often half the real one, or less."]}, "run_times": {"this_property": ["Our DFT code, r²SCAN DFPT permittivity and Born charges with their ground state (20 atoms, 72 k-points, 384-point k-mesh for the density and further k-points of its own for the field's response): 3.6 min on 16 vCPUs (AMD EPYC).", "Our DFT code, RPA@r²SCAN dielectric matrix at one q-point with its ground state (20 atoms, 2 k-points, 1,383 empty bands, 150 eV screening cutoff): 38 s on 16 vCPUs (AMD EPYC).", "Our DFT code, DD-RSH-CAM single point (20 atoms, 48 k-points): 4.1 min on 16 vCPUs (AMD EPYC).", "Our DFT code, DD-RSH-CAM's screened stand-in single point with band energies, 2 runs (20 atoms, 48 k-points): 4.0 min (bands at 1 k-point) and 6.4 min (bands at 7 k-points) on 16 vCPUs (AMD EPYC).", "Our DFT code, r²SCAN single point (20 atoms, 36 k-points): 12 s on 4 vCPUs (AMD EPYC).", "Our DFT code, r²SCAN single point (20 atoms, 108 k-points): 12 s on 16 vCPUs (AMD EPYC).", "Our DFT code, HSE06 single point with band energies (20 atoms, 48 k-points, bands at 7 k-points): 5.0 min on 16 vCPUs (AMD EPYC).", "Our DFT code, r²SCAN single point with band energies (20 atoms, 75 k-points, bands at 4 k-points): 9 s on 16 vCPUs (AMD EPYC).", "Our DFT code, r²SCAN DFPT Γ-point phonons, permittivity and Born charges with their ground state (20 atoms, 72 k-points, 384-point k-mesh for the density and further k-points of its own for the field's response): 4.7 min on 16 vCPUs (AMD EPYC).", "pydefect, finite-size charge corrections, 12 runs: 2 s each on 4 vCPUs (Intel Xeon), summing to 24 s.", "Its runs, timed or not, include those on the perfect crystal, and the semilocal search for the defect's structures."]}}